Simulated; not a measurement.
{"title": "Selective deposition: binding and first reactions of Ru(dmbd)(CO)₃ [tricarbonyl(2,3-dimethylbutadiene)ruthenium] on Mo(110), with half a layer of O in threefold hollows (2×1)", "notation": "A star marks what is bound to the surface. dmbd is 2,3-dimethylbutadiene and CO is carbonyl.", "series": [{"series": "Selective deposition: Ru(dmbd)(CO)₃ [tricarbonyl(2,3-dimethylbutadiene)ruthenium] on each surface", "what_changes": "the surface"}, {"series": "Selective deposition: each precursor on Mo(110), with half a layer of O in threefold hollows (2×1)", "what_changes": "the precursor"}], "method": {"slab": "The slab was cut from the bulk crystal, with 4 atomic layers. The lowest 2 are held at the bulk's places. For this record DFT relaxed all but the 32 held atoms of the slab's 72 (Mo₆₄O₈), in a periodic cell of 10.89 by 10.89 Å at 109° (1.12 nm²) that is 30 Å high.", "dft": "Plane-wave PAW DFT, with a cutoff of 540 eV (around which the plane waves fade out), a 3×3 mesh of k-points centred on Γ, Gaussian smearing of 0.2 eV and a dipole correction. Each gas is one molecule in a box, at the same cutoff. Structures were converged on r²SCAN+rVV10's own forces, to 0.03 eV/Å unless a doubt says otherwise, by our optimiser, in which a learned potential only chooses the next point. Each energy is then a single point with a search for lower electronic states, magnetic ones included. The values in optB88-vdW, rev-vdW-DF2 and RPBE are such single points on r²SCAN+rVV10's structures, and not those methods' own minima or saddles. RPBE has no dispersion term, so can put a state that dispersion binds, as it does a large adsorbed molecule, far too high.", "search_for_poses": "Poses of the whole molecule were proposed by the learned potential PET-MAD-S 1.6.0 and another learned potential, from 240 starts and by brief heating. DFT relaxed 6 of the lowest. The bound state is the lowest that stayed whole, of those and of the reactions' own starts, and a lower one may exist.", "search_for_reactions": "The sorts of reaction were chosen by rule, from the molecule's groups and the face's sites. Each was searched with the potential PET-MAD (PET-MAD-S 1.6, learned from r²SCAN without spin), with D3(BJ) added, from many docked starts at a few sites of each kind and from the lowest poses, by climbing from half-made bonds and by driving them. DFT followed the likeliest paths of the likeliest sorts, going by their tops and by how firmly their products are held. A product is its own path's, and a lower one may lie at another site. A saddle has a negative curvature in DFT, and was followed down on both sides. No barrier was searched for between the gas, the bound state and a path's own start. A lower path, or another reaction altogether, may exist.", "warnings": "The optimiser's points go through the program's interface for dynamics, which can warn of a trajectory's energy whenever the search jumps to an unrelated structure. A real change of electronic state at a given structure shows against its single point, and is then listed as a doubt.", "states": "All of these are r²SCAN+rVV10's, unless a key names another method. An atom's number is its place in the cell, and a bonded neighbour is any atom within about 1.3 times the sum of the covalent radii, which at a saddle can be a mere contact. Energies count from the surface before the step, with any arriving gas far away. An imaginary wavenumber is from DFT's curvature along a direction that the optimiser's model gave, so its size is a lower limit. Where a molecule has no bound empty level, its LUMO is a state of its box. A d band's centre is taken from 10 eV below the Fermi level to 5 eV above. The dipole is the whole cell's, and is positive where its positive end is on top. Lists of vibrations hold the other atoms still, and so can give a smaller imaginary one. Positions are those of the molecule and the atoms that hold it, with the vacuum along +z."}, "known_errors": ["This method's transition states missed our check against measurements: r²SCAN+rVV10 put 18 of 19, mostly of small molecules on silicon and metals, lower against the gas than experiments do, and was off by 0.38 eV on average (76% of their mean size, or 3.7 decades in a rate at 250 °C), and rev-vdW-DF2 by 0.30 eV (59%). A second check judged r²SCAN+rVV10's mean errors by pass marks that we fixed beforehand. Its measurements are mostly of small molecules, and its desorptions mostly of weakly bound ones, near 200 K. The 55 free-energy barriers to desorption from metals were 22% off, mostly too high, which passes, but is no better than guessing one value for all (rev-vdW-DF2 was 30% off, mostly too low, and misses). Without Au and Ag r²SCAN+rVV10's error is 32%, which would miss. The 31 on bare oxides and graphite were 18% off, which passes (rev-vdW-DF2 was 29% off, and misses). The 20 prefactors of desorption were 1.5 decades off, mostly too high, which only just passes, but is no better than guessing one value for all. The 16 free-energy barriers to a first reaction on metals were 26% off, mostly too low, which misses (rev-vdW-DF2 was 26% off, mostly too low, and misses). The 14 free-energy barriers to a layer's decomposition on metals were 51% off, mostly too high, which misses, and is no better than guessing one value for all (rev-vdW-DF2 was 50% off, and misses). The worst was four times too high, in a perfect layer that left its fragments no free site, and 3 more layers gave no value. The 10 chances that a precursor reacts at a collision were 4.2 decades off, too high in 8, which misses, and is no better than guessing one value for all (rev-vdW-DF2 was 4.0 decades off, too high in 8, and misses). About half of those references are our estimates from the dose that saturates a face, whereas the calculation is for its best site. The 12 chances that H₂ or CH₄ reacts at a collision with a metal were 1.6 decades off, too high in 12, which passes (rev-vdW-DF2 was 1.0 decades off, too high in 10, and passes). The 43 full layers' densities were 27% off, which misses. On metals the outcome was right for 42 of 43 molecules that react on heating, and 18 of 27 that leave whole, which misses. Another 5 of its slowest cases hadn't ended. No rate was checked for a precursor of Mo, Ru or Hf, on a native oxide, or for any precursor on a layer.", "In r²SCAN+rVV10, 39 bound states moved by 0.02 eV on average (1% of the binding), and by 0.2 eV at most. The tops of 34 fastest reactions moved by 0.11 eV (11% of the barrier): four were lower by 0.1 to 0.5 eV, and three were higher, the worst by 0.8 and 1.2 eV. Once a slower reaction's top fell by 0.5 eV, which made it the fastest. Both searches share their potentials and their rules for sites, so they can miss the same path.", "Outside the rates, energies are electronic ones, extrapolated to no smearing, with no zero-point, thermal or entropy terms and no spin–orbit coupling. They hold for this slab and coverage, and the slab's size wasn't varied for this case.", "The face is one ideal slab, without steps, defects or impurities other than any that its description names, and it carries one such molecule in each cell.", "These are calculated steps on ideal slabs, and no forecast of whether or where a film grows, even where the methods agree. A rule that we built on such steps called 22 of 50 published cases of selective deposition rightly (44%), where always saying “no selectivity” gets 25."], "doubts": ["The pattern of O is borrowed from W(110).", "Some of these results are doubtful; see the notes after them."], "binding": {"value": {"quantity": "adsorption energy, which is negative where it binds. With its sign turned it's the barrier to desorption, if none lies in the way of adsorption", "eV": {"r²SCAN+rVV10": -2.36, "optB88-vdW": -1.96, "rev-vdW-DF2": -1.99, "RPBE": 0.68}, "agreement": "The slab's 3 methods with dispersion agree on the sign, and span 0.40 eV, or 17% of r²SCAN+rVV10's value. RPBE, without dispersion, has the opposite sign to r²SCAN+rVV10."}, "relaxed_poses_above_the_lowest_in_r²SCAN+rVV10_eV": "0.00, 0.04, 0.57, 0.58, 0.89, 1.23. These are the relaxations' own energies, before any search for a lower magnetic state.", "held_by": "5 bonds between its C and the face's Mo, 3 bonds between its O and the face's Mo and 3 bonds between its Ru and the face's Mo", "shortest_distances_Å": {"its C to the face's Mo": 2.07, "its O to the face's Mo": 2.15, "its Ru to the face's Mo": 2.87}, "its_most_stretched_bond": "C–O, by 17%", "states": {"the surface alone": {"bonded_neighbours_Å": {"Mo50": "O66 2.02, 10 Mo at 2.60 to 3.18", "Mo51": "O67 2.02, 10 Mo at 2.60 to 3.18"}, "bader_charges_e": {"Mo50": 0.37, "Mo51": 0.37}, "work_function_eV": 5.17, "d_band_centres_from_the_fermi_level_eV": {"Mo50": -0.53, "Mo51": -0.53}, "dipole_e_Å": -0.25}, "the free molecule": {"bonded_neighbours_Å": {"Ru73": "C92 1.91, C90 1.91, C94 1.91, C79 2.20, C74 2.20, C77 2.21, C75 2.21", "C90": "O91 1.15, Ru73 1.91", "C92": "O93 1.15, Ru73 1.91"}, "bader_charges_e": {"Ru73": 0.87, "C90": 0.99, "C92": 0.99}, "homo_lumo_gap_eV": {"r²SCAN+rVV10": 4.22}}, "the bound molecule": {"bonded_neighbours_Å": {"Mo50": "O66 2.06, C90 2.07, 10 Mo at 2.55 to 3.24, Ru73 3.08", "Mo51": "O67 2.05, C92 2.09, 10 Mo at 2.55 to 3.29, Ru73 3.20", "Ru73": "C94 1.88, C90 2.06, C92 2.09, C74 2.21, C79 2.23, C75 2.28, C77 2.29, Mo62 2.87, Mo50 3.08, Mo51 3.20", "C90": "O91 1.34, Ru73 2.06, Mo50 2.07, Mo61 2.33, Mo62 2.33", "C92": "O93 1.24, Mo51 2.09, Mo63 2.29, Ru73 2.09"}, "bader_charges_e": {"Mo50": 0.58, "Mo51": 0.66, "Ru73": 0.69, "C90": -0.1, "C92": 0.34, "sum over the atoms from the gas": -1.44}, "work_function_eV": 4.36, "dipole_e_Å": 0.25}}, "vibrations": {"method": "r²SCAN+rVV10, harmonic, with imaginary wavenumbers written as negative", "moving_atoms": "C9H10O3Ru", "zero_point_energy_less_the_reactants_eV": -0.01, "wavenumbers_per_cm": [3198, 3196, 3156, 3146, 3114, 3112, 3105, 3102, 3015, 3011, 2059, 1516, 1504, 1492, 1488, 1466, 1454, 1450, 1424, 1398, 1394, 1361, 1292, 1207, 1095, 1038, 1032, 1020, 1005, 1004, 990, 972, 927, 857, 830, 731, 617, 601, 587, 513, 506, 497, 483, 446, 442, 436, 420, 408, 384, 366, 356, 339, 331, 315, 289, 280, 215, 210, 189, 173, 164, 152, 138, 131, 113, 99, 67, 52, 48]}, "positions_Å": "Mo49 3.55 5.08 12.78; Mo50 2.70 7.85 12.69; Mo51 1.75 10.21 12.82; Mo61 0.96 5.13 12.67; Mo62 0.08 7.65 12.81; Mo63 -0.88 10.28 12.69; Ru73 1.23 8.32 15.35; C74 1.67 6.99 17.05; C75 2.87 7.74 16.83; C76 4.17 7.06 16.59; C77 2.73 9.16 16.86; C78 3.88 10.09 16.64; C79 1.42 9.67 17.12; H80 1.71 5.93 16.84; H81 1.00 7.26 17.85; H82 4.02 6.05 16.21; H83 4.82 7.60 15.91; H84 4.69 6.98 17.55; H85 4.39 10.23 17.60; H86 3.54 11.06 16.29; H87 4.61 9.70 15.93; H88 1.27 10.73 16.97; H89 0.80 9.24 17.89; C90 1.75 6.73 14.15; O91 2.15 5.48 14.43; C92 0.51 10.09 14.50; O93 -0.42 10.82 14.87; C94 -0.53 8.03 15.94; O95 -1.54 7.88 16.46"}, "reactions": [{"sort": "scission of its Ru–CO bond", "equation": "Ru(dmbd)(CO)₃ → Ru(dmbd)(CO)₂* + CO*", "reacting_bonds": {"where_the_path's_search_began": "with the molecule's Ru brought to a Mo atom bonded to ten Mo and one O, and its C to a Mo atom bonded to ten Mo and one O", "bonds_to_break": ["Ru73–C92"], "pairs_that_the_search_drew_together": ["Ru73–Mo50", "C92–Mo51"]}, "outcome": "One saddle was found on the path.", "doubts": ["Some of these results are doubtful; see the notes after them."], "values": [{"quantity": "barrier, from the bound molecule to the highest saddle", "eV": {"r²SCAN+rVV10": 0.24, "optB88-vdW": 0.22, "rev-vdW-DF2": 0.23, "RPBE": 0.21}, "agreement": "The slab's 3 methods with dispersion span 0.02 eV, or 8% of r²SCAN+rVV10's value."}, {"quantity": "energy of the highest saddle, from the reactants apart", "eV": {"r²SCAN+rVV10": -2.12, "optB88-vdW": -1.73, "rev-vdW-DF2": -1.76, "RPBE": 0.89}, "agreement": "The slab's 3 methods with dispersion agree on the sign, and span 0.39 eV, or 18% of r²SCAN+rVV10's value. RPBE, without dispersion, has the opposite sign to r²SCAN+rVV10."}, {"quantity": "reaction energy with all the products on the surface, from the reactants apart", "eV": {"r²SCAN+rVV10": -2.13, "optB88-vdW": -1.72, "rev-vdW-DF2": -1.77, "RPBE": 0.89}, "agreement": "The slab's 3 methods with dispersion agree on the sign, and span 0.41 eV, or 19% of r²SCAN+rVV10's value. RPBE, without dispersion, has the opposite sign to r²SCAN+rVV10."}], "states": [{"state": "the path's start", "is": "a minimum", "energy_eV": -2.36, "lengths_Å": {"Ru73–C92": 2.09, "Ru73–Mo50": 3.08, "C92–Mo51": 2.09}, "bonded_neighbours_Å": {"Mo50": "O66 2.06, C90 2.07, 10 Mo at 2.55 to 3.24, Ru73 3.08", "Mo51": "O67 2.05, C92 2.09, 10 Mo at 2.55 to 3.29, Ru73 3.20", "Ru73": "C94 1.88, C90 2.06, C92 2.09, C74 2.21, C79 2.23, C75 2.28, C77 2.29, Mo62 2.87, Mo50 3.08, Mo51 3.20", "C92": "O93 1.24, Mo51 2.09, Mo63 2.29, Ru73 2.09"}, "bader_charges_e": {"Mo50": 0.58, "Mo51": 0.66, "Ru73": 0.69, "C92": 0.34, "sum over the atoms from the gas": -1.44}, "work_function_eV": 4.36, "dipole_e_Å": 0.25, "other_bonds_since_the_reactants": "Mo49–O91, Mo50–C90, Mo51–Ru73, Mo57–O72, Mo58–O69, Mo59–O70, Mo60–O71, Mo61–C90 and 5 more formed, and Mo61–O69, Mo62–O70, Mo63–O71 and Mo64–O72 parted"}, {"state": "the saddle", "is": "a saddle", "energy_eV": -2.12, "lengths_Å": {"Ru73–C92": 2.73, "Ru73–Mo50": 2.94, "C92–Mo51": 2.0}, "imaginary_wavenumber_per_cm": 59, "bonded_neighbours_Å": {"Mo50": "O66 2.07, C90 2.08, 10 Mo at 2.64 to 3.21, Ru73 2.94", "Mo51": "C92 2.00, O67 2.06, 10 Mo at 2.65 to 3.32, Ru73 3.14", "Ru73": "C94 1.87, C90 2.04, C74 2.17, C79 2.24, C75 2.28, C77 2.30, Mo62 2.79, Mo50 2.94, Mo51 3.14", "C92": "O93 1.19, Mo51 2.00, Mo63 2.40"}, "bader_charges_e": {"Mo50": 0.57, "Mo51": 0.68, "Ru73": 0.59, "C92": 0.52, "sum over the atoms from the gas": -1.42}, "work_function_eV": 4.52, "dipole_e_Å": 0.15, "other_bonds_since_the_reactants": "Mo49–O91, Mo50–C90, Mo57–O72, Mo58–O69, Mo59–O70, Mo60–O71, Mo61–C90, Mo61–O91 and 3 more formed, and Mo61–O69, Mo62–O70, Mo63–O71 and Mo64–O72 parted"}, {"state": "the path's end", "is": "a minimum", "energy_eV": -2.13, "lengths_Å": {"Ru73–C92": 2.98, "Ru73–Mo50": 2.95, "C92–Mo51": 2.0}, "bonded_neighbours_Å": {"Mo50": "O66 2.06, C90 2.07, 10 Mo at 2.65 to 3.22, Ru73 2.95", "Mo51": "C92 2.00, O67 2.07, 10 Mo at 2.67 to 3.31, Ru73 3.16", "Ru73": "C94 1.87, C90 2.04, C74 2.17, C79 2.24, C75 2.27, C77 2.29, Mo62 2.76, Mo50 2.95, Mo51 3.16", "C92": "O93 1.18, Mo51 2.00, Mo63 2.43, Mo52 2.50"}, "bader_charges_e": {"Mo50": 0.56, "Mo51": 0.68, "Ru73": 0.56, "C92": 0.51, "sum over the atoms from the gas": -1.45}, "work_function_eV": 4.53, "dipole_e_Å": 0.15, "other_bonds_since_the_reactants": "Mo49–O91, Mo50–C90, Mo51–Ru73, Mo52–C92, Mo57–O72, Mo58–O69, Mo59–O70, Mo60–O71 and 5 more formed, and Mo61–O69, Mo62–O70, Mo63–O71 and Mo64–O72 parted"}], "vibrations_at_its_top": {"method": "r²SCAN+rVV10, harmonic, with imaginary wavenumbers written as negative", "moving_atoms": "C9H10O3Ru", "zero_point_energy_less_the_reactants_eV": -0.03, "wavenumbers_per_cm": [3210, 3193, 3153, 3146, 3120, 3108, 3103, 3101, 3013, 3011, 2029, 1727, 1518, 1503, 1496, 1489, 1466, 1455, 1432, 1396, 1394, 1361, 1292, 1206, 1123, 1036, 1032, 1021, 1008, 1002, 994, 979, 926, 860, 829, 733, 598, 584, 521, 509, 490, 466, 461, 442, 437, 428, 419, 413, 394, 369, 345, 330, 320, 278, 258, 217, 200, 179, 174, 165, 159, 132, 126, 109, 96, 63, 53, 39, -51]}, "positions_Å": {"the saddle": "Mo49 3.55 5.10 12.77; Mo50 2.69 7.83 12.69; Mo51 1.75 10.30 12.84; Mo61 0.95 5.13 12.67; Mo62 0.07 7.63 12.82; Mo63 -0.91 10.20 12.64; Ru73 1.30 8.31 15.23; C74 1.60 7.02 16.94; C75 2.85 7.69 16.77; C76 4.13 6.93 16.60; C77 2.80 9.11 16.78; C78 4.01 9.97 16.62; C79 1.52 9.68 16.99; H80 1.59 5.95 16.75; H81 0.92 7.33 17.73; H82 3.95 5.93 16.23; H83 4.83 7.43 15.94; H84 4.60 6.84 17.59; H85 4.48 10.10 17.60; H86 3.74 10.96 16.25; H87 4.75 9.54 15.95; H88 1.42 10.75 16.84; H89 0.86 9.29 17.75; C90 1.79 6.66 14.15; O91 2.15 5.41 14.45; C92 0.61 10.82 14.39; O93 -0.10 11.41 15.14; C94 -0.49 8.30 15.76; O95 -1.50 8.24 16.31", "the path's end": "Mo49 3.55 5.11 12.77; Mo50 2.70 7.82 12.70; Mo51 1.76 10.32 12.83; Mo52 0.81 12.94 12.63; Mo61 0.95 5.12 12.66; Mo62 0.06 7.62 12.81; Mo63 -0.90 10.17 12.68; Ru73 1.23 8.31 15.21; C74 1.54 7.01 16.91; C75 2.78 7.71 16.76; C76 4.07 6.99 16.59; C77 2.68 9.13 16.78; C78 3.87 10.03 16.63; C79 1.38 9.66 16.98; H80 1.56 5.94 16.71; H81 0.84 7.29 17.69; H82 3.92 5.99 16.21; H83 4.77 7.51 15.94; H84 4.54 6.90 17.58; H85 4.34 10.13 17.62; H86 3.57 11.02 16.30; H87 4.62 9.64 15.94; H88 1.24 10.72 16.84; H89 0.73 9.24 17.74; C90 1.75 6.66 14.13; O91 2.14 5.42 14.44; C92 0.65 11.09 14.31; O93 0.13 11.72 15.16; C94 -0.57 8.30 15.74; O95 -1.57 8.23 16.30"}, "notes_on_the_results": {"doubts": ["Its product is only a shoulder just past the saddle, and no settled form of it was found."]}}, {"sort": "scission of one of its C–H bonds on the face's metal atoms", "equation": "Ru(dmbd)(CO)₃ → C₉H₉O₃Ru* + H*, by C–H scission, on the face's metal atoms", "reacting_bonds": {"where_the_path's_search_began": "at a C bonded to one C and three H, over one Mo atom", "bonds_to_break": ["C78–H85"], "pairs_that_the_search_drew_together": ["H85–Mo56", "C78–Mo56"]}, "outcome": "One saddle was found on the path.", "values": [{"quantity": "barrier, from the bound molecule to the highest saddle", "eV": {"r²SCAN+rVV10": 1.85, "optB88-vdW": 1.83, "rev-vdW-DF2": 1.86, "RPBE": 2.07}, "agreement": "The slab's 3 methods with dispersion span 0.03 eV, or 2% of r²SCAN+rVV10's value."}, {"quantity": "energy of the highest saddle, from the reactants apart", "eV": {"r²SCAN+rVV10": -0.52, "optB88-vdW": -0.12, "rev-vdW-DF2": -0.13, "RPBE": 2.76}, "agreement": "The slab's 3 methods with dispersion agree on the sign, and span 0.40 eV, or 77% of r²SCAN+rVV10's value. RPBE, without dispersion, has the opposite sign to r²SCAN+rVV10."}, {"quantity": "reaction energy with all the products on the surface, from the reactants apart", "eV": {"r²SCAN+rVV10": -0.96, "optB88-vdW": -0.53, "rev-vdW-DF2": -0.51, "RPBE": 2.21}, "agreement": "The slab's 3 methods with dispersion agree on the sign, and span 0.45 eV, or 47% of r²SCAN+rVV10's value. RPBE, without dispersion, has the opposite sign to r²SCAN+rVV10."}], "states": [{"state": "the saddle", "is": "a saddle", "energy_eV": -0.51, "lengths_Å": {"C78–H85": 1.61, "H85–Mo56": 2.02, "C78–Mo56": 3.38}, "imaginary_wavenumber_per_cm": 969, "bonded_neighbours_Å": {"Mo56": "H85 2.02, O68 2.02, O67 2.06, 10 Mo at 2.56 to 3.28", "C78": "H87 1.08, H86 1.08, C77 1.40", "H85": "Mo56 2.02, Mo60 2.07"}, "bader_charges_e": {"Mo56": 0.73, "C78": -0.06, "H85": -0.21, "sum over the atoms from the gas": -1.27}, "work_function_eV": 4.51, "dipole_e_Å": 0.15, "other_bonds_since_the_reactants": "Mo50–C90, Mo50–O91, Mo51–Ru73, Mo51–C90, Mo51–C92, Mo52–C92, Mo52–O93, Mo60–H85 and 4 more formed"}, {"state": "the path's end", "is": "a minimum", "energy_eV": -0.96, "lengths_Å": {"C78–H85": 2.85, "H85–Mo56": 2.04, "C78–Mo56": 3.84}, "bonded_neighbours_Å": {"Mo56": "O68 2.02, O67 2.05, H85 2.04, 10 Mo at 2.65 to 3.23", "C78": "H87 1.08, H86 1.08, C77 1.35", "H85": "Mo60 1.87, Mo57 2.03, Mo56 2.04"}, "bader_charges_e": {"Mo56": 0.76, "C78": -0.05, "H85": -0.43, "sum over the atoms from the gas": -1.56}, "work_function_eV": 4.73, "dipole_e_Å": 0.02, "other_bonds_since_the_reactants": "Mo50–C90, Mo50–O91, Mo51–Ru73, Mo51–C90, Mo51–C92, Mo52–C92, Mo52–O93, Mo57–H85 and 5 more formed, and Ru73–C75 and Ru73–C77 parted"}]}], "other_sorts_that_were_searched": [{"sort": "scission of one of its C–H bonds at the face's O", "equation": "Ru(dmbd)(CO)₃ → C₉H₉O₃Ru* + H*, by C–H scission, with the H going to the face's O", "outcome": "The potential ranked it behind those above, so DFT didn't follow it."}, {"sort": "scission of its Ru–dmbd bond", "equation": "Ru(dmbd)(CO)₃ → Ru(CO)₃* + dmbd*", "outcome": "The potential ranked it behind those above, so DFT didn't follow it."}], "rates": {"about": "Rates are by transition-state theory, from each named method's energies on r²SCAN+rVV10's structures, with a value for each temperature. The spread is the range of the methods' logarithms. rev-vdW-DF2 and optB88-vdW are close kin, so their agreement shows little. Gases are ideal, with their translation, rigid rotation, symmetry number and spin. Calculated vibrations are r²SCAN+rVV10's harmonic ones, of the whole molecule and of the surface's light atoms that it engages. A small imaginary one counts as real, and any under 50 cm⁻¹ is raised to that. Every site is taken to cover 0.2 nm², to match the calculated one, to ignore its neighbours and to trap each molecule that strikes it while it's empty. Desorption follows from that by detailed balance. “At once” marks a constant over kT/h, about 10¹³ s⁻¹, where this theory fails and no spread is given. A reaction's rate is how fast an unreacted site is converted for good, if that were its only reaction. A product can fall back until its by-product leaves, or until a further step uses it up, which is assumed to take a second. Only the time that a site spends unreacted is counted, so a rate can exceed that step's. An H atom that splits off an arriving molecule on a metal is assumed not to return. The rate includes the wait for a molecule, so it can't exceed the collisions, and methods that all reach that limit may still differ on the barrier. Tunnelling, other conformers and a weakly bound molecule's free gliding are left out, so the spread isn't the whole error. These are single steps on an ideal face, and not rates of growth.", "celsius": [150, 250, 350, 450], "gas_pressure_Pa": 10, "log10_collisions_with_a_site_per_second": [4.2, 4.1, 4.1, 4.1], "the_whole_molecule": {"vibrations": "calculated", "entropy_of_adsorption_J_per_mol_K_at_250_C_and_1_bar": -254, "desorption": {"log10_prefactor_per_second_at_250_C": 21.2, "arrhenius_activation_energy_eV_at_250_C": {"r²SCAN+rVV10": 2.32, "rev-vdW-DF2": 1.95, "optB88-vdW": 1.92}, "log10_rate_constant_per_second": {"r²SCAN+rVV10": [-6.5, -1.2, 2.4, 4.9], "rev-vdW-DF2": [-2.1, 2.4, 5.4, 7.5], "optB88-vdW": [-1.7, 2.7, 5.7, 7.8], "spread": [4.8, 3.9, 3.3, 2.9]}}, "log10_share_of_sites_taken_if_it_did_not_react": {"r²SCAN+rVV10": [0.0, 0.0, 0.0, -0.9], "rev-vdW-DF2": [0.0, 0.0, -1.3, -3.4], "optB88-vdW": [0.0, 0.0, -1.6, -3.7], "spread": [0.0, 0.0, 1.6, 2.8]}}, "reactions": [{"equation": "Ru(dmbd)(CO)₃ → Ru(dmbd)(CO)₂* + CO*", "note": "By r²SCAN+rVV10 at 150 °C its product mostly falls back, so its rate rests on the assumed further step, and would be higher if that is quicker, as when its parts move apart on the metal or one of them desorbs.", "vibrations": "calculated", "over_its_transition_state_from_the_bound_molecule": {"log10_prefactor_per_second_at_250_C": 13.2, "arrhenius_activation_energy_eV_at_250_C": {"r²SCAN+rVV10": 0.25, "rev-vdW-DF2": 0.24, "optB88-vdW": 0.23}, "log10_rate_constant_per_second": {"r²SCAN+rVV10": [10.3, 10.9, 11.2, 11.5], "rev-vdW-DF2": [10.4, 10.9, 11.3, 11.6], "optB88-vdW": [10.5, 11.0, 11.4, 11.6], "spread": [0.2, 0.1, 0.2, 0.1]}}, "log10_reverse_rate_constant_per_second": {"r²SCAN+rVV10": [12.4, 12.4, 12.4, 12.4], "rev-vdW-DF2": [12.4, 12.4, 12.4, 12.4], "optB88-vdW": [12.6, 12.5, 12.5, 12.5], "spread": [0.2, 0.1, 0.1, 0.1]}, "log10_rate_of_first_reaching_its_product_per_site_per_second": {"r²SCAN+rVV10": [4.2, 4.1, 4.1, 4.1], "rev-vdW-DF2": [4.2, 4.1, 4.1, 4.1], "optB88-vdW": [4.2, 4.1, 4.1, 4.1], "spread": [0.0, 0.0, 0.0, 0.0]}, "log10_rate_per_site_per_second_if_it_were_the_only_reaction": {"r²SCAN+rVV10": [-2.1, -1.5, -1.2, -1.8], "rev-vdW-DF2": [-2.0, -1.5, -2.4, -4.3], "optB88-vdW": [-2.1, -1.5, -2.7, -4.6], "spread": [0.1, 0.0, 1.5, 2.8]}}, {"equation": "Ru(dmbd)(CO)₃ → C₉H₉O₃Ru* + H*, by C–H scission, on the face's metal atoms", "note": "By r²SCAN+rVV10 at 150 °C its H could return within a second, so its rate holds only if that H is carried off.", "vibrations": "calculated", "over_its_transition_state_from_the_bound_molecule": {"log10_prefactor_per_second_at_250_C": 13.5, "arrhenius_activation_energy_eV_at_250_C": {"r²SCAN+rVV10": 1.67, "rev-vdW-DF2": 1.69, "optB88-vdW": 1.66}, "log10_rate_constant_per_second": {"r²SCAN+rVV10": [-6.4, -2.6, 0.0, 1.9], "rev-vdW-DF2": [-6.6, -2.8, -0.1, 1.8], "optB88-vdW": [-6.2, -2.5, 0.1, 2.0], "spread": [0.4, 0.3, 0.2, 0.2]}}, "log10_reverse_rate_constant_per_second": {"r²SCAN+rVV10": [7.8, 8.7, 9.3, 9.8], "rev-vdW-DF2": [8.5, 9.3, 9.8, 10.2], "optB88-vdW": [8.3, 9.1, 9.7, 10.1], "spread": [0.7, 0.6, 0.5, 0.4]}, "log10_chance_that_a_colliding_molecule_reacts_before_it_leaves": {"r²SCAN+rVV10": [-0.2, -1.4, -2.4, -3.1], "rev-vdW-DF2": [-4.5, -5.1, -5.5, -5.7], "optB88-vdW": [-4.6, -5.2, -5.6, -5.8], "spread": [4.4, 3.8, 3.2, 2.7]}, "log10_rate_per_site_per_second_if_it_were_the_only_reaction": {"r²SCAN+rVV10": [-6.4, -2.6, 0.0, 1.0], "rev-vdW-DF2": [-6.6, -2.8, -1.4, -1.7], "optB88-vdW": [-6.2, -2.5, -1.5, -1.7], "spread": [0.4, 0.3, 1.5, 2.7]}}]}, "notes_on_the_results": {"doubts": ["The face has rearranged under the bound molecule, in that 4 of its Mo–O bonds parted. The binding includes that, and no barrier to it was searched for."]}, "run_times": ["placing of the adsorbate's starts, by geometry alone: 5 s on 4 vCPUs (AMD EPYC).", "relaxations with a learned potential, and not DFT, 2 runs (95 atoms): 3 to 44 s each on one shared H100.", "anneals by molecular dynamics, and relaxations with a learned potential, and not DFT, 3 runs (95 atoms): 31 to 78 s each on one shared H100.", "search for poses with the learned potential PET-MAD-S 1.6.0 and D3 (95 atoms): 644 s on 16 vCPUs (Intel Xeon).", "r²SCAN+rVV10 relaxation, with the learned potential PET-MAD choosing the steps, 12 runs (72 to 95 atoms): 140 to 1,207 s each on 16 vCPUs (AMD EPYC, Intel Xeon).", "r²SCAN+rVV10 single point, with a search for lower electronic states, 13 runs (72 to 95 atoms): 809 to 2,823 s each on 16 vCPUs (AMD EPYC, Intel Xeon).", "r²SCAN+rVV10 relaxation of a molecule in the DFT code, with the learned potential PET-MAD choosing the steps (23 atoms): 43 s on 16 vCPUs (AMD EPYC).", "r²SCAN+rVV10 single point of a molecule in the DFT code, with a search for lower electronic states (23 atoms): 45 s on 16 vCPUs (AMD EPYC).", "search for the step's paths with the learned potential PET-MAD and D3(BJ), 4 runs (95 atoms): 2,250 to 8,345 s each on 16 vCPUs (AMD EPYC, Intel Xeon).", "r²SCAN+rVV10 search for saddles and their ends in the DFT code, with the learned potential PET-MAD choosing the steps, 2 runs (95 atoms): 3,381 to 3,796 s each on 32 vCPUs (Intel Xeon).", "rev-vdW-DF2 single point of a molecule in the DFT code, with a search for lower electronic states (23 atoms): 19 s on 16 vCPUs (AMD EPYC).", "optB88-vdW single point of a molecule in the DFT code, with a search for lower electronic states (23 atoms): 19 s on 16 vCPUs (AMD EPYC).", "RPBE single point of a molecule in the DFT code, with a search for lower electronic states (23 atoms): 17 s on 16 vCPUs (AMD EPYC).", "rev-vdW-DF2 single point, with a search for lower electronic states (72 atoms): 601 s on 16 vCPUs (Intel Xeon).", "optB88-vdW single point, with a search for lower electronic states (72 atoms): 496 s on 16 vCPUs (Intel Xeon).", "RPBE single point, with a search for lower electronic states (72 atoms): 412 s on 16 vCPUs (AMD EPYC).", "rev-vdW-DF2 single points on 3 structures in the DFT code, with a search for lower electronic states, 2 runs (95 atoms): 1,287 to 1,572 s each on 16 vCPUs (AMD EPYC).", "optB88-vdW single points on 3 structures in the DFT code, with a search for lower electronic states, 2 runs (95 atoms): 1,288 to 4,308 s each on 16 vCPUs (AMD EPYC, Intel Xeon).", "RPBE single points on 3 structures in the DFT code, with a search for lower electronic states, 2 runs (95 atoms): 2,327 to 2,936 s each on 16 vCPUs (Intel Xeon).", "r²SCAN+rVV10 force constants by finite differences in the DFT code, 12 runs (23 to 95 atoms): 676 to 8,256 s each on 16 vCPUs (AMD EPYC, Intel Xeon)."]}